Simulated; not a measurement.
{"formula": "SrPd4AlSn2", "space_group": "R-3m", "property": "relaxed structure and formation energy", "method": {"name": "r²SCAN", "program": "dft", "known_error": "On alloys and other crystals with few anions or none in our tests, it missed measured formation enthalpies by 0.05 eV per atom and volumes by 1.5% on average. Its competing phases and elements may have used any of our builds. Put on one zero, their energies agreed within 0.13 meV per atom in nine of ten, but about one magnetic run in fifty ended in another state."}, "notes": ["A learned potential took the relaxation's first steps, and DFT finished it. No distortion of lower symmetry was looked for, except any that an order of spins or orbitals brings, so the crystal may be unstable against one.", "The values with spin–orbit coupling rest on a further run, with no atom moved. All the others leave it out.", "The hull is built from a list of measured and predicted phases of these elements, in the same method. Most of those were relaxed by a learned potential and then loosely by DFT, which in a few left the potential's cell as it was.", "In our tests the cohesive energies of 22 transition metals missed by 0.4 eV per atom on average, and a compound carries its elements' errors in proportion.", "The states at the Fermi level are averaged over about 0.1 eV.", "A label such as Pd1 counts that element's sites, in the structure's order.", "The formation energy is relative to fcc Sr (ferromagnetic in r²SCAN, unlike the real metal; the moments lower that metal by about 8 meV per Sr atom), fcc Pd (ferromagnetic in r²SCAN, unlike the real metal; the moments lower that metal by about 10 meV per Pd atom), fcc Al and grey Sn.", "Our list of phases has no other structure of this formula, so none was compared.", "r²SCAN puts grey tin, the reference for Sn, about 0.1 eV per atom too far below white tin, the metal (against the real difference in Mehl et al., arXiv:2010.07168). So a metal's formation energy can be about 0.1 eV too high for each Sn atom, as our fit to measured intermetallics also finds, with a wide scatter. That changes its energy above the hull only where elemental Sn is a competing phase."], "structure": {"cell": {"a": 4.495, "c": 27.555}, "sites": [["Sr", "3a", 0, 0, 0], ["Pd", "6c", 0, 0, 0.1411], ["Pd", "6c", 0, 0, 0.4113], ["Al", "3b", 0, 0, 0.5], ["Sn", "6c", 0, 0, 0.243]], "relaxed_in": "r²SCAN", "before_relaxation": {"source": "a calculated one from the Alexandria database", "space_group": "R-3m", "cell": {"a": 4.559, "c": 27.101}, "sites": [["Sr", "3a", 0, 0, 0], ["Pd", "6c", 0, 0, 0.1395], ["Pd", "6c", 0, 0, 0.409], ["Al", "3b", 0, 0, 0.5], ["Sn", "6c", 0, 0, 0.2433]]}}, "values": {"formation_energy_eV_per_atom": -0.697, "energy_above_hull_meV_per_atom": 80, "cohesive_energy_eV_per_atom": 4.24, "band_gap_eV": 0.0, "states_at_fermi_level_per_eV_per_atom": 0.41, "unenhanced_sommerfeld_coefficient_mJ_per_K2_per_mol_of_atoms": 0.97, "density_g_per_cm3": 8.04, "volume_Å3_per_atom": 20.09, "magnetic_order": "none", "formation_energy_with_spin_orbit_eV_per_atom": -0.691, "band_gap_with_spin_orbit_eV": 0.0, "states_at_fermi_level_with_spin_orbit_per_eV_per_atom": 0.42, "dimensions_of_bonding": 3, "is_polar": false, "nearest_neighbours_Å": {"Pd–Al": 2.44, "Pd–Sn": 2.62, "Sr–Pd": 3.37}, "neighbours": {"Sr": "6 Pd at 3.37 Å and 6 Sn at 3.59 Å", "Pd1": "3 Al at 2.69 Å, 4 Sn (1 at 2.81 and 3 at 2.95 Å) and 6 Pd (3 at 2.95 and 3 at 3.12 Å)", "Pd2": "1 Al at 2.44 Å, 3 Sn at 2.62 Å, 3 Pd at 3.12 Å and 3 Sr at 3.37 Å", "Al": "8 Pd (2 at 2.44 and 6 at 2.69 Å) [cube]", "Sn": "7 Pd (3 at 2.62, 1 at 2.81 and 3 at 2.95 Å), 3 Al at 3.34 Å and 3 Sr at 3.59 Å"}, "lowest_mixture_of_other_formulas": [{"formula": "SrPd2Sn2", "space_group": "P2_1/m", "share_of_atoms": 0.625, "formation_energy_eV_per_atom": -0.747, "structure_is_from": "OQMD"}, {"formula": "Pd2Al", "space_group": "Pnma", "share_of_atoms": 0.375, "formation_energy_eV_per_atom": -0.828, "structure_is_from": "the Materials Project"}], "energy_above_that_mixture_meV_per_atom": 80}, "notes_on_the_results": {"notes": ["No lower state came from starting with parallel spins."]}, "run_times": {"relaxation_and_ground_state": ["The learned potential PET-MAD, first guess at the structure, which DFT may not use (8 atoms): 12 s on 4 vCPUs (Intel Xeon).", "r²SCAN single point, 5 runs (8 atoms): from 8 s (256 k-points, spin-polarised, light settings) to 19 s (722 k-points) on 4 vCPUs (AMD EPYC), summing to 60 s.", "r²SCAN relaxation (8 atoms, 256 k-points, 6 steps): 11 s on 4 vCPUs (AMD EPYC).", "r²SCAN relaxation (8 atoms, 722 k-points, 5 steps): 12 s on 16 vCPUs (AMD EPYC).", "r²SCAN single point with band energies (8 atoms, 338 k-points, bands at 156 k-points): 13 s on 16 vCPUs (Intel Xeon).", "r²SCAN single point with density of states (8 atoms, 196 k-points, 1,568-point k-mesh for the density of states): 10 s on 16 vCPUs (Intel Xeon).", "r²SCAN+SOC single point with density of states (8 atoms, 196 k-points, 1,568-point k-mesh for the density of states): 33 s on 16 vCPUs (Intel Xeon).", "Together these used 24 vCPU-minutes."]}}